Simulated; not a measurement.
{"formula": "LaAu2AlSn", "space_group": "P4/nmm", "property": "Mössbauer parameters", "of": {"nucleus": "119Sn"}, "method": {"name": "r²SCAN", "program": "dft", "known_error": "In our tests its isomer shifts missed 27 measured ones by 0.12 mm/s on average, and its splittings were typically a quarter off, and too large for tin(II)."}, "notes": ["The parameters are for atoms at rest. Velocities are for the γ ray of 23.87 keV. The splitting has the sign of eQVzz, for the excited level's tabulated quadrupole moment Q of −132 mb (Stone, IAEA, INDC(NDS)-0833, 2021).", "The isomer shift is against CaSnO₃ or SnO₂, from the density at the nucleus by a straight line that is fitted to the measured shifts of 27 sites. How well it ranks similar crystals hasn't been tested.", "Spin–orbit coupling is left out, which can move the gradients at and beside Au and Sn. In our tests it moved some heavy elements' by next to nothing, and Bi's in Bi₂Se₃ by over half."], "values": {"sites": {"Sn": {"isomer_shift_mm_per_s": 1.77, "quadrupole_splitting_mm_per_s": -0.4, "Vzz_1e21_V_per_m2": 4.78, "asymmetry": 0, "Vzz_axis": "along c (towards a neighbouring Au)"}}}, "structure": {"origin_choice": 2, "cell": {"a": 4.532, "c": 10.958}, "sites": [["La", "2c", 0.25, 0.25, 0.2531], ["Au", "2a", 0.75, 0.25, 0], ["Au", "2c", 0.25, 0.25, 0.6126], ["Al", "2b", 0.75, 0.25, 0.5], ["Sn", "2c", 0.25, 0.25, 0.857]], "relaxed_in": "r²SCAN", "starting_structure": "a calculated one from the Open Quantum Materials Database"}, "ground_state": {"method": "r²SCAN", "program": "dft", "energy_above_hull_meV_per_atom": 0, "magnetic_order": "none"}, "notes_on_the_results": {"notes": ["By Löwdin's projections, Sn's valence shell holds 1.47 s and 3.11 p electrons, of which the p orbital along the axis of Vzz holds 1.00 electrons, and the two across it 1.06 each on average. These counts move charge from anions to cations, so they compare only between sites with like neighbours, and to about 0.03 electron. In our tests an imbalance of under 0.2 electron followed the gradient poorly. In a few test crystals an s electron was worth about +3.6 mm/s of shift, and a p electron −0.4."]}, "run_times": {"this_property": ["r²SCAN single point with electric field gradients (10 atoms, 1,690 k-points): 16 s on 16 vCPUs (AMD EPYC).", "r²SCAN single point with electric field gradients (10 atoms, 784 k-points): 28 s on 4 vCPUs (AMD EPYC).", "r²SCAN single point (10 atoms, 384 k-points): 24 s on 4 vCPUs (AMD EPYC).", "Together these used 7.7 vCPU-minutes."]}}